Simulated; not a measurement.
{"formula": "MgHg2S3", "space_group": "Cmc2_1", "property": "point defect", "of": {"defect": "Mg on Hg's site"}, "method": {"name": "HSE06 supercell at one k-point, with the atoms held where r²SCAN+rVV10 left them after a search in PBEsol, and corrected for its size", "program": "VASP 6.6.1, with our DFT code for the band gap and the permittivities, and pydefect 0.10.1 for the correction"}, "notes": ["Charges from +2 to −2 were calculated, in a supercell of 48 atoms whose images lie 9.8 Å apart. There, at one mean-value k-point, away from Γ, VASP relaxed 16 defect structures with PBEsol, and then, with r²SCAN+rVV10, the best at each charge that the defect held. A relaxation stops, often at its first step in the second functional, once it is predicted to gain under 4 meV more in the first or 8 meV in the second, and that gain is counted. One that runs out of steps may have up to 50 meV left. The size correction (after Kumagai and Oba) uses a static permittivity of 12.3 to 14.3 by axis.", "An electron that might trap itself beside it wasn't sought. Only the nearest neighbours are listed, so longer bonds may be left out.", "The remaining notes are on the crystal's structure and ground state.", "Without spin–orbit coupling, a narrow gap in r²SCAN+rVV10 of a compound of Sb, Te, Hg or Tl can be too wide as well as too narrow."], "structure": {"cell": {"a": 12.297, "b": 7.113, "c": 6.719}, "sites": [["Mg", "4a", 0, 0.1656, 0], ["Hg", "8b", 0.1652, 0.3282, 0.4989], ["S", "4a", 0, 0.1514, 0.3625], ["S", "8b", 0.1608, 0.3306, 0.8799]], "relaxed_in": "r²SCAN+rVV10", "starting_structure": "a calculated one from the Alexandria database"}, "values": {"host_band_gap_eV": 1.75, "stable_charges": [0], "transition_levels": []}, "ground_state": {"method": "r²SCAN+rVV10", "program": "our DFT code", "energy_above_hull_meV_per_atom": 53, "magnetic_order": "none"}, "notes_on_the_results": {"notes": ["VASP then ran HSE06 on one of the defect's structures and on the perfect cell, with the atoms held. Those are the states that were stable in r²SCAN or might become so, and the hybrid hasn't tested any other charge. The valence-band top is the perfect cell's highest level, moved by r²SCAN's step from its k-point to the true top, and the gap of 1.8 eV is HSE06's by our DFT code. These values leave out spin–orbit coupling, which narrows the ground state's gap by 0.03 eV.", "The defect is neutral at every Fermi level, with no level found in the gap. No positive state was found to be stable in the gap. No negative state was found to be stable in the gap.", "Counting from the valence-band top, the study from r²SCAN+rVV10's energies, in the same gap, has no level in the gap.", "At a charge of 0, it has 4 S at 2.45 Å, where Hg had 4 S at 2.56 Å."], "on_the_method": {"known_error": "This sort of defect wasn't checked systematically, but donors' levels deeper than 0.1 eV were 0.3 eV from measured ones on average, and anion vacancies' 0.5 eV."}}, "run_times": {"this_property": ["Our DFT code, r²SCAN single point, 2 runs (12 atoms): 12 s (36 k-points) and 14 s (128 k-points) on 4 vCPUs (AMD EPYC).", "Our DFT code, r²SCAN single point with band energies, 2 runs (12 atoms, 36 k-points): 11 s (bands at 4 k-points) and 29 s (bands at 57 k-points) on 4 vCPUs (AMD EPYC).", "Our DFT code, HSE06 single point (12 atoms, 64 k-points): 79 s on 16 vCPUs (AMD EPYC).", "Our DFT code, r²SCAN single point with band energies (12 atoms, 64 k-points, bands at 4 k-points): 18 s on 4 vCPUs (AMD EPYC).", "Our DFT code, r²SCAN DFPT Γ-point phonons, permittivity and Born charges with their ground state (12 atoms, 96 k-points, 288-point k-mesh for the density and further k-points of its own for the field's response): 2.7 min on 16 vCPUs (AMD EPYC).", "pydefect, finite-size charge corrections, 13 runs: 2 to 3 s each on 4 vCPUs (AMD EPYC), summing to 28 s.", "Its runs, timed or not, include those on the perfect crystal, and the semilocal search for the defect's structures."]}}